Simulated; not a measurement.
{"formula": "BeAl2O4", "space_group": "Pnma", "property": "an insulator's quasiparticle gap, as photoemission measures it", "method": {"name": "a repeat of G₀W₀, starting from the crystal as relaxed in r²SCAN", "program": "VASP 6.6.1", "settings": {"start": "r²SCAN"}, "as_run": ["G₀W₀ was repeated only on a coarser k-mesh and with the smaller bases, with no estimate of the repeat's own error. The corrections for finer meshes and for the largest basis are our DFT code's in both results, and are unchecked."], "by_quantity": ["band gap, least direct gap: G₀W₀ from r²SCAN"], "the_first_calculation_in_general": "One step of many-body perturbation theory corrects a starting functional's band edges for screened exchange and correlation. Excitons, phonons and spin–orbit coupling, which usually lower absorption edges, are left out. Started from r²SCAN it averaged 0.1 eV above 24 simple solids' measured gaps, and started from HSE06 0.3, scattering by 0.2. From r²SCAN, shallow filled d levels left gaps too narrow, by 1.4 eV in CuCl and 0.5 in ZnO, probably partly because our basis is incomplete. Our DFT code calculates the quasiparticle levels. Our own scripts extrapolate them in plane waves and k-points, interpolate the corrections onto the crystal's denser bands, and for heavy atoms may estimate spin–orbit coupling from its effect in r²SCAN."}, "notes": ["VASP repeated G₀W₀ from r²SCAN on the ground state's structure, with its own PAW files, on 4 k-points. VASP also repeated the runs that extrapolate the basis, up to a cutoff of 165 eV in the screening, on a coarse mesh. The corrections for finer meshes and higher cutoffs are our DFT code's."], "caution": "Some of these results are doubtful; see the notes after them.", "structure": {"cell": {"a": 9.403, "b": 5.473, "c": 4.422}, "sites": [["Be", "4c", 0.0925, 0.25, 0.4328], ["Al", "4a", 0, 0, 0], ["Al", "4c", 0.2726, 0.25, 0.9949], ["O", "4c", 0.0903, 0.25, 0.7868], ["O", "4c", 0.4333, 0.25, 0.241], ["O", "8d", 0.1632, 0.0157, 0.2568]], "relaxed_in": "r²SCAN", "starting_structure": "a measured one from the Crystallography Open Database"}, "values": {"band_gap_by_G₀W₀_from_r²SCAN_in_eV": 10.03, "least_direct_gap_by_G₀W₀_from_r²SCAN_in_eV": 10.03, "excess_of_the_least_direct_gap_over_the_band_gap_by_G₀W₀_from_r²SCAN_in_eV": 0}, "notes_on_the_results": {"notes": ["Band gap by G₀W₀: 10.03 eV with VASP's runs in place of those of our DFT code, against 9.98 from our DFT code alone.", "G₀W₀ was repeated only on a coarser k-mesh and with the smaller bases, with no estimate of the repeat's own error. The corrections for finer meshes and for the largest basis are our DFT code's in both results, and are unchecked."]}, "run_times": {"this_calculation": ["VASP, G₀W₀@r²SCAN quasiparticle energies with their ground state, 3 runs (28 atoms, 4 k-points): from 4.4 min (624 bands, 105 eV screening cutoff) to 6.8 min (1,168 bands, 165 eV screening cutoff) on 16 vCPUs (AMD EPYC), summing to 17 min."]}}